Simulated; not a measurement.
{"formula": "AgNpZrS4", "space_group": "Imma", "property": "band gap", "method": {"name": "HSE06, without phonons or spin–orbit coupling", "program": "dft", "known_error": "We have no test on such magnets, and in our tests on four magnetic dioxides of actinides HSE06 missed the measured gap by 0.3 eV on average."}, "notes": ["Whether the gap is direct is judged in the zone of the magnetic cell, which is twice as large as the crystal's primitive cell and folds its bands.", "HSE06 with spin–orbit coupling isn't set up here for magnets.", "Spin–orbit coupling, which is left out, splits a partly filled f shell, and may change this gap markedly.", "The remaining notes are on the crystal's structure and ground state.", "A partly filled 5f shell has several states in r²SCAN, and a calculation can end in one that is up to 0.1 eV per atom above the lowest, with another gap and another ranking of the magnetic orders.", "The ground state's moments on neptunium are the spins alone, without the orbital moments that spin–orbit coupling brings. The real moments on neptunium, and their order, may be quite different, or they may vanish.", "r²SCAN puts the filled 5f levels of neptunium too high and the empty ones too low, which can close a gap.", "r²SCAN can give a metal moments that are too large, or that the real one lacks, and can choose the wrong order."], "caution": "The crystal's structure or ground state is in some doubt; see the notes after the results.", "values": {"band_gap_eV": 0.49, "gap_type": "direct", "least_direct_gap_eV": 0.49, "band_gap_with_spin_orbit_eV": null}, "structure": {"cell": {"a": 7.571, "b": 8.088, "c": 11.11}, "sites": [["Ag", "4e", 0, 0.25, 0.634], ["Np", "4a", 0, 0, 0], ["Zr", "4c", 0.25, 0.25, 0.25], ["S", "8h", 0, 0.0287, 0.2505], ["S", "8i", 0.2471, 0.25, 0.0197]], "relaxed_in": "r²SCAN", "starting_structure": "a calculated one from the Alexandria database"}, "ground_state": {"method": "r²SCAN", "program": "dft", "energy_above_hull_meV_per_atom": 21, "band_gap_eV": 0.0, "band_gap_with_spin_orbit_eV": 0.0, "magnetic_order": "antiferromagnetic", "kind_of_order_is_decided_in_this_method": false}, "notes_on_the_results": {"notes": ["The remaining notes are on the crystal's structure and ground state.", "The magnetic order is undecided, since the lowest states are too close to rank with confidence.", "The ground state's bands, in r²SCAN, touch or overlap only slightly, and that functional can close a real gap.", "Spin–orbit coupling takes the ground state's density of states at the Fermi level from 0.14 to 0.17 per eV per atom."]}, "run_times": {"this_property": ["HSE06 single point with band energies, 3 runs (28 atoms, 24 k-points, spin-polarised): from 18 min (bands at 4 k-points) to 23 min (bands at 8 k-points) on 32 vCPUs (Intel Xeon), summing to 63 min.", "PBEsol+U single point, 2 runs (28 atoms, 4 k-points, spin-polarised): 40 to 75 s each on 4 vCPUs (Intel Xeon).", "PBEsol+U search for the lowest filling of the orbitals (28 atoms, 4 k-points, spin-polarised, light settings): 3.9 min on 4 vCPUs (Intel Xeon).", "Together these used 34 vCPU-hours."]}}